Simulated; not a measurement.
{"formula": "Zr5NiAs3", "space_group": "P6_3/mcm", "property": "electric field gradients and quadrupole couplings", "method": {"name": "r²SCAN", "program": "our DFT code", "known_error": "In our tests on 74 crystals, 83 quadrupole couplings of various elements lay typically 10% from the measured ones, and within 25% four times in five, though small ones can be far off."}, "notes": ["The gradients are for atoms at rest. Vzz is the tensor's principal value of largest size. A coupling is the size of eQVzz/h, for the isotope's tabulated quadrupole moment Q (Stone, IAEA, INDC(NDS)-0833, 2021). A site's number counts its element's sites in the structure's order.", "The gradient at Ni is less sure than the known error says. In our repeats of gradients over 0.3 × 10²¹ V/m² that passed our other checks, our DFT code's and VASP's sizes differed by over a quarter at 17 of 48 sites of Ni and 12 of 44 of Ir, against 4% of all others."], "caution": "Some of these results are doubtful; see the notes after them.", "values": {"sites": {"Zr1": {"Vzz_1e21_V_per_m2": 2.74, "asymmetry": 0.0, "isotope": "91Zr", "quadrupole_coupling_size_MHz": 11.6, "highest_NQR_line_MHz": 3.49}, "Zr2": {"Vzz_1e21_V_per_m2": -3.01, "asymmetry": 0.65, "isotope": "91Zr", "quadrupole_coupling_size_MHz": 12.8, "highest_NQR_line_MHz": 3.59}, "Ni": {"Vzz_1e21_V_per_m2": 3.96, "asymmetry": 0.0, "isotope": "61Ni", "quadrupole_coupling_size_MHz": 15.5, "highest_NQR_line_MHz": 7.75}, "As": {"Vzz_1e21_V_per_m2": 2.25, "asymmetry": 0.06, "Vzz_axis": "along c", "isotope": "75As", "quadrupole_coupling_size_MHz": 16.9, "highest_NQR_line_MHz": 8.47}}}, "structure": {"cell": {"a": 8.215, "c": 5.585}, "sites": [["Zr", "4d", "1/3", "2/3", 0], ["Zr", "6g", 0.2649, 0, 0.25], ["Ni", "2b", 0, 0, 0], ["As", "6g", 0.6152, 0, 0.25]], "relaxed_in": "r²SCAN", "starting_structure": "a guess, made by putting other elements into another crystal's structure, and relaxing or resizing it with learned potentials"}, "ground_state": {"method": "r²SCAN", "program": "our DFT code", "energy_above_hull_meV_per_atom": 82, "magnetic_order": "none"}, "notes_on_the_results": {"notes": ["By Löwdin's projections, As's p orbital along the axis of Vzz holds 1.26 electrons, and the two across it 1.28 each on average. These counts move charge from anions to cations, so they compare only between sites with like neighbours, and to about 0.03 electron. In our tests an imbalance of under 0.2 electron followed the gradient poorly.", "At Zr1, Zr2 and Ni, a coarser mesh of k-points may change the gradient by up to a quarter, or by 0.04 × 10²¹ V/m² where it is small."]}, "run_times": {"this_property": ["Our DFT code, r²SCAN single point with electric field gradients (18 atoms, 768 k-points): 37 s on 16 vCPUs (Intel Xeon).", "Our DFT code, r²SCAN single point with electric field gradients (18 atoms, 324 k-points): 87 s on 4 vCPUs (Intel Xeon).", "Our DFT code, r²SCAN single point (18 atoms, 324 k-points): 73 s on 4 vCPUs (Intel Xeon).", "Together these used 21 vCPU-minutes."]}}